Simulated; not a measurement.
{"formula": "TlPuSn2Cl8", "space_group": "P-1", "property": "refractive index and optical absorption", "method": {"name": "r²SCAN+rVV10 by independent particles, moved to HSE06's gap, without excitons, local fields, phonons or spin–orbit coupling", "program": "dft", "known_error": "We have no test on magnets, and in our tests on 54 other crystals with direct gaps over 1.2 eV, it missed the refractive index measured below the gap by 3% on average."}, "notes": ["Spin–orbit coupling, which is left out, splits a partly filled f shell, and may change the gap and this spectrum markedly.", "The onsets share the error of HSE06's gap. We have no test on such magnets, and in our tests on four magnetic dioxides of actinides HSE06 missed the measured gap by 0.3 eV on average.", "Coordinates of k are in the reciprocal axes of the conventional cell.", "The remaining notes are on the crystal's structure and ground state.", "A partly filled 5f shell has several states in r²SCAN, and a calculation can end in one that is up to 0.1 eV per atom above the lowest, with another gap and another ranking of the magnetic orders.", "r²SCAN puts the filled 5f levels of plutonium too high and the empty ones too low, so the real gap may be much wider than r²SCAN's, as it was by 1.5 to 2 eV in our tests of three dioxides.", "With spin–orbit coupling a gap in r²SCAN+rVV10 is usually too narrow, so it needn't be nearer the real one than the gap without.", "r²SCAN+rVV10 can choose the wrong magnetic order, or give one to a crystal that really has none."], "caution": "Some of these results are doubtful; see the notes after them.", "values": {"refractive_index_at_long_wavelengths": 1.87, "electronic_permittivity": 3.49, "refractive_index_at_589_nm": 1.91, "refractive_index_at_589_nm_by_polarisation": {"at 25° from a": 1.88, "at 37° from b": 1.91, "at 22° from c": 1.94}, "birefringence_at_long_wavelengths": 0.061, "birefringence_at_589_nm": 0.065, "abbe_number": 32, "onset_of_direct_absorption_at_1_per_μm_eV": 3.69, "onset_above_band_gap_eV": 0.4, "onset_of_direct_absorption_at_10_per_μm_eV": 5.81, "direct_absorption_at_589_nm_per_μm": 0, "efficiency_of_an_ideal_solar_cell_0.5_μm_thick_by_direct_absorption_percent": 0.5}, "structure": {"cell": {"a": 5.967, "b": 6.646, "c": 9.27, "alpha": 84.18, "beta": 86.71, "gamma": 90.38}, "sites": [["Tl", "1a", 0, 0, 0], ["Pu", "1b", 0, 0, 0.5], ["Sn", "2i", 0.5337, 0.5111, 0.2415], ["Cl", "2i", 0.2274, 0.8308, 0.2812], ["Cl", "2i", 0.2611, 0.3443, 0.4626], ["Cl", "2i", 0.2688, 0.8698, 0.7188], ["Cl", "2i", 0.2516, 0.3887, 0.0763]], "relaxed_in": "r²SCAN+rVV10", "starting_structure": "a calculated one from the Alexandria database"}, "ground_state": {"method": "r²SCAN+rVV10", "program": "dft", "energy_above_hull_meV_per_atom": 71, "magnetic_order": "ferromagnetic", "kind_of_order_is_decided_in_this_method": false}, "notes_on_the_results": {"notes": ["Every transition is moved up by 2.23 eV, which makes the least direct gap 3.31 eV, as in HSE06. The band gap in HSE06 is 3.28 eV, and without phonons nothing is absorbed between the two.", "The transition across r²SCAN+rVV10's least direct gap, at the zone-boundary point k = (0.5, 0.5, 0.5), is forbidden or nearly so: its Kane energy 2|p|²/m is under 0.01 eV. The first transition at that point whose mean Kane energy is 1 eV or more lies 2.81 eV higher.", "Direct absorption that is under 1 per μm, but can still matter in a thick piece, begins at the least direct gap of 3.31 eV.", "Some polarisation reaches 1 per μm at 3.53 eV, but from 4.09 to 4.58 eV none does, and only at 4.64 eV do they all. The first polarisation lies at 43° from b and the last at 38° from a, 83° apart. In between, the strongest absorption falls back to 0.00 per μm, at 3.87 eV.", "Up to 10 eV, the mean ε₂, smoothed by 0.1 eV, has a peak of 5.3 at 8.6 eV.", "The shift exceeds the gap that it corrects, so the strength of the absorption near the edge is uncertain. Where that absorption is strong, the index is uncertain too, even at long wavelengths. In a magnet one shift for all transitions is crude, and those within an ion's own shell, which colour many such crystals, are missing. With Tl and Pu, spin–orbit coupling could lower the edge by anything from almost nothing to about 1.2 eV, and no value from this spectrum is corrected for that. If p, d or f levels of Tl and Pu form a band edge, spin–orbit coupling mixes them, which can brighten a weak or forbidden transition, though not one that parity forbids, and can shrink the spread between polarisations. r²SCAN+rVV10 misplaces the f levels of Pu, so the transitions from or to them are unreliable.", "A weaker band lies below the main absorption, and the onset at 1 per μm may be either's.", "The remaining notes are on the crystal's structure and ground state.", "The crystal's relaxation moved far from the starting structure.", "The ground state's moments on plutonium are the spins alone, without the orbital moments that spin–orbit coupling brings. The real moments on plutonium, and their order, may be quite different, or they may vanish.", "The magnetic order is undecided, since the lowest states are too close to rank with confidence.", "The gap depends on the order: in r²SCAN+rVV10 and on the same k-points, another state, with opposed spins and no net moment, has a gap that is 0.06 eV wider."]}, "run_times": {"this_property": ["HSE06 single point with band energies, 2 runs (12 atoms, 24 k-points, bands at 4 k-points, spin-polarised): 5.7 to 8.1 min each on 16 vCPUs (AMD EPYC).", "PBEsol+U single point, 2 runs (12 atoms, 8 k-points, spin-polarised): 21 to 44 s each on 4 vCPUs (Intel Xeon).", "PBEsol+U search for the lowest filling of the orbitals (12 atoms, 8 k-points, spin-polarised, light settings): 60 s on 4 vCPUs (Intel Xeon).", "r²SCAN+rVV10 single point with independent-particle optics, 2 runs (12 atoms, 112 k-points, spin-polarised): 3.8 min (1 k-point for the optics, 32 empty bands) and 20 min (76 empty bands, k·p interpolation between the k-points) on 16 vCPUs (Intel Xeon).", "Together these used 10 vCPU-hours."]}}